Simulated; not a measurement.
{"property": "core-level binding energies and their shifts (XPS)", "surface": "bare Cu(111)", "species": "Co2(CO)8 (dicobalt octacarbonyl), after a reaction on the surface. It is split into 2 × C4CoO4 (bonded to the surface's Cu). Within the adsorbate 1 Co–Co bond opened.", "structure_from": "r²SCAN+rVV10 in our DFT code relaxed it, after a search with a learned potential. That search was for the whole adsorbate and met this product on the way, so other products may lie lower, and the barrier to it wasn't calculated. In that functional it lies at -3.26 eV from the clean slab and the free adsorbate.", "series": ["Core levels of the products of the adsorption of Co2(CO)8 on the metals, nitrides and oxides that meet in selective deposition, changing the surface"], "slab": "The slab was cut from the bulk crystal, with 4 atomic layers. The lowest 2 are held at the bulk's places. Here its cell has 64 Cu, 2 Co, 8 C and 8 O in all, on 0.88 nm², which makes 1.14 of the added species per nm².", "definition": "A binding energy is the energy that takes one electron out of that atom's core shell, with the other electrons relaxed and the nuclei held, as in the main line of an X-ray photoelectron spectrum (XPS). It counts from the Fermi level. For a shift from a gas, the clean face's work function is added. A shift is this line less the other, so that a positive one is a higher binding energy. Its initial-state part is the change in the depth of the shell's Kohn–Sham level without a hole, and its final-state part is the rest, which is negative where the hole is better screened. Satellites, multiplets and vibrations are left out.", "method": "Plane-wave PAW DFT in VASP 6.6.1, in r²SCAN, RPBE and PBEsol, all on that one structure, with a cutoff of 450 eV, real-space projectors, Gaussian smearing of 0.15 eV, a shifted 4×4 mesh, and the Coulomb kernel cut off across the vacuum. The PAW files are Cu, Co, C and O. Each energy is the difference of two self-consistent total energies, with and without the hole (ΔSCF). The hole is spherical and has no spin, and the rest of the core is frozen. The runs have no spin. The electron goes to the Fermi level. Our own classical correction, for a charge and its mirror image with the calculated dipole, takes out the repulsion of the hole's periodic images. Charges are Bader's, from critic2, and count the hole's own. They're only a rough guide to a shift, since a hole makes its atom's basin swell, and the border between two atoms of one element moves easily. So a species' gain of Bader electrons overstates what the hole draws from the slab, most of all where its atom is bonded to the surface. A bond here is a distance within about 0.4 Å of the sum of two covalent radii.", "scale": "The calculation gives only differences, so each functional is made to match one measured line of each element, which no shift depends on: Co 2p3/2 at 778.06 eV from the Fermi level in CoTe₂ (as given by Shelke et al., 2025); C 1s at 290.84 eV in CH4 gas (as given by Wang and Chong, 2025); O 1s at 539.9 eV in H2O gas (as given by Ozaki et al., 2016); Cu 2p3/2 at 932.7 eV from the Fermi level in copper (as given by the X-Ray Data Booklet).", "known_errors": "Our lab check was on faces of metals, clean and with atoms or small molecules. r²SCAN missed 19 measured shifts of the substrate's own top atoms by 0.07 eV on average, or 20% of their mean size (RPBE by 0.06 eV and PBEsol by 0.06 eV), and by 0.1 at most, and had the right sign in 15 of the 15 of 0.2 eV or more. It missed 34 binding energies by 0.20 eV on average, or 0.05% (RPBE by 0.26 eV and PBEsol by 0.27 eV), and by 0.7 at most. In a change of those from one species or surface to another it missed by 0.29 eV, or 23% of the changes' mean size. That met our own marks. It had no case like this one, with such a species on this sort of substrate, so these values' errors may be larger. A transition metal's own line in a compound is less sure: r²SCAN missed 6 measured shifts of Ti, Cr, Fe and Co between gases by 0.45 eV on average, or 18% (HSE06 by 0.30 eV). The scale of Co is set in a metallic crystal, and carries over to other materials less well. On such scales r²SCAN's binding energies of gases were off from measurements by -0.1 to +0.1 eV for Sn, -1.2 to -0.3 eV for Ti, -1.1 to -0.3 eV for Cr, +0.3 to +0.4 eV for Fe and +0.2 to +0.9 eV for Co (at most 0.3%), and no other element was tested. A distance between such a line and another element's has that error too, and shifts between like compounds should be surer. On the molecules by which we chose the PAW files, r²SCAN's shifts differed on average from those of all-electron PySCF, whose whole core relaxes, by 0.04 eV for Co (5%; 2 molecules; 0.17 eV in the final-state part alone), 0.05 eV for C (1%; 10 molecules; 0.03 eV in the final-state part alone), 0.03 eV for O (2%; 8 molecules; 0.05 eV in the final-state part alone) and 0.09 eV for Cu (16%; 3 molecules; 0.10 eV in the final-state part alone). In tests on Al, Cu or Ru, a line moved by 0.02 eV on average and 0.07 at most with the holes twice as far apart, at the same coverage (6 holes, in PBEsol); by 0.01 eV on average and 0.02 at most with a finer k-mesh (6 holes, in PBEsol); by 0.04 eV on average and 0.14 at most with a cutoff of 600 eV and exact projectors (6 holes, in r²SCAN). At the top of a tall species the holes' distance moved one by 0.11 eV. No thicker slab of a metal was tested. No shift of a surface species from a free molecule was checked against measurements, and such a one also has the error of the face's vacuum level. The lines are for this coverage, and include the field of the species in the other cells. In three PBEsol tests outside metals, a quarter of the coverage moved a line by 0.14 to 0.37 eV, or 14 to 27% of the species' change to the vacuum level. A line also depends on its structure: bonds 0.02 Å shorter moved one molecule's Hf 4f by 0.22 eV.", "substrate": {"about": "Its own lines are of a hole in a supercell of 64 atoms of the bulk crystal, at the slab's calculated lattice. The scales' crystals have lattices of their own, so even a pure metal's line can differ a little from the one that sets its scale.", "binding_energy_eV": {"Cu 2p3/2": {"r²SCAN": 932.8, "RPBE": 932.81, "PBEsol": 932.81}}, "clean_face's_work_function_eV": {"r²SCAN": 4.85, "RPBE": 4.61, "PBEsol": 4.92}, "work_function_with_the_species_in_r²SCAN_eV": 5.31}, "lines": [{"line": "Co 2p3/2", "atom": "Co1", "which_is": "Co in C4CoO4, bonded to 4 C, and to 3 Cu of the surface", "atoms_like_it_with_itself": 2, "bond_lengths_ang": {"C": [1.74, 1.81, 1.82, 1.82], "surface Cu": [2.55, 2.55, 2.57]}, "height_over_the_clean_face's_outermost_heavy_atom_ang": 2.2, "binding_energy_eV": {"r²SCAN": 779.85, "RPBE": 779.88, "PBEsol": 779.87}, "shifts": [{"from": "free Co2(CO)8's Co bonded to 5 C and Co", "eV": {"r²SCAN": -2.59, "RPBE": -2.64, "PBEsol": -2.47}, "initial-state_part_in_r²SCAN_eV": -0.42, "final-state_part_in_r²SCAN_eV": -2.17}], "in_r²SCAN": {"bader_charge_without_and_with_the_hole_e": [0.47, 0.36], "species'_gain_of_bader_electrons_with_the_hole": 0.86, "correction_for_the_hole's_images_already_included_eV": -0.01}}, {"line": "C 1s", "atom": "C2", "which_is": "C in C4CoO4, bonded to O and Co, and to Cu of the surface", "atoms_like_it_with_itself": 6, "bond_lengths_ang": {"O": [1.16], "Co": [1.82], "surface Cu": [2.11]}, "height_over_the_clean_face's_outermost_heavy_atom_ang": 2.1, "binding_energy_eV": {"r²SCAN": 286.06, "RPBE": 285.92, "PBEsol": 286.13}, "shifts": [{"from": "free Co2(CO)8's C bonded to O and Co (the mean of 6 such atoms, at 293.79 eV in r²SCAN, which lie from 293.64 to 293.86)", "eV": {"r²SCAN": -2.88, "RPBE": -2.89, "PBEsol": -2.71}, "initial-state_part_in_r²SCAN_eV": -0.14, "final-state_part_in_r²SCAN_eV": -2.74}], "in_r²SCAN": {"bader_charge_without_and_with_the_hole_e": [0.84, 0.16], "species'_gain_of_bader_electrons_with_the_hole": 0.97, "correction_for_the_hole's_images_already_included_eV": 0.0}}, {"line": "O 1s", "atom": "O3", "which_is": "O in C4CoO4, bonded to C", "atoms_like_it_with_itself": 6, "bond_lengths_ang": {"C": [1.16]}, "height_over_the_clean_face's_outermost_heavy_atom_ang": 2.6, "binding_energy_eV": {"r²SCAN": 531.86, "RPBE": 531.8, "PBEsol": 531.9}, "shifts": [{"from": "free Co2(CO)8's O bonded to C (the mean of 6 such atoms, at 540.09 eV in r²SCAN, which lie from 539.95 to 540.16)", "eV": {"r²SCAN": -3.38, "RPBE": -3.44, "PBEsol": -3.26}, "initial-state_part_in_r²SCAN_eV": -0.67, "final-state_part_in_r²SCAN_eV": -2.71}], "in_r²SCAN": {"bader_charge_without_and_with_the_hole_e": [-1.14, -0.75], "species'_gain_of_bader_electrons_with_the_hole": 0.87, "correction_for_the_hole's_images_already_included_eV": -0.01}}, {"line": "O 1s", "atom": "O4", "which_is": "O in C4CoO4, bonded to C", "atoms_like_it_with_itself": 2, "bond_lengths_ang": {"C": [1.14]}, "height_over_the_clean_face's_outermost_heavy_atom_ang": 5.1, "doubt": "The hole draws much of an electron from the slab, although it lies over 4 Å above the surface. That state may be weak in a spectrum, whose main line would then lie higher.", "binding_energy_eV": {"r²SCAN": 533.18, "RPBE": 533.1, "PBEsol": 533.16}, "shifts": [{"from": "free Co2(CO)8's O bonded to C (the mean of 6 such atoms, at 540.09 eV in r²SCAN, which lie from 539.95 to 540.16)", "eV": {"r²SCAN": -2.06, "RPBE": -2.14, "PBEsol": -1.99}, "initial-state_part_in_r²SCAN_eV": -0.27, "final-state_part_in_r²SCAN_eV": -1.79}], "in_r²SCAN": {"bader_charge_without_and_with_the_hole_e": [-1.11, -0.7], "species'_gain_of_bader_electrons_with_the_hole": 0.89, "correction_for_the_hole's_images_already_included_eV": -0.06}}, {"line": "C 1s", "atom": "C5", "which_is": "C in C4CoO4, bonded to O and Co", "atoms_like_it_with_itself": 2, "bond_lengths_ang": {"O": [1.14], "Co": [1.74]}, "height_over_the_clean_face's_outermost_heavy_atom_ang": 3.9, "binding_energy_eV": {"r²SCAN": 286.71, "RPBE": 286.5, "PBEsol": 286.69}, "shifts": [{"from": "free Co2(CO)8's C bonded to O and Co (the mean of 6 such atoms, at 293.79 eV in r²SCAN, which lie from 293.64 to 293.86)", "eV": {"r²SCAN": -2.22, "RPBE": -2.31, "PBEsol": -2.16}, "initial-state_part_in_r²SCAN_eV": -0.14, "final-state_part_in_r²SCAN_eV": -2.08}], "in_r²SCAN": {"bader_charge_without_and_with_the_hole_e": [1.05, 0.39], "species'_gain_of_bader_electrons_with_the_hole": 0.92, "correction_for_the_hole's_images_already_included_eV": -0.01}}, {"line": "Cu 2p3/2", "atom": "Cu6", "which_is": "surface Cu bonded to 9 Cu, and to C and Co of the species", "atoms_like_it_with_itself": 6, "bond_lengths_ang": {"Cu": "2.50 to 2.58", "species C": [2.11], "species Co": [2.55]}, "height_over_the_clean_face's_outermost_heavy_atom_ang": 0.1, "binding_energy_eV": {"r²SCAN": 933.03, "RPBE": 933.03, "PBEsol": 933.03}, "shifts": [{"from": "the substrate's own line", "eV": {"r²SCAN": 0.23, "RPBE": 0.22, "PBEsol": 0.22}, "initial-state_part_in_r²SCAN_eV": 0.27, "final-state_part_in_r²SCAN_eV": -0.04}], "in_r²SCAN": {"bader_charge_without_and_with_the_hole_e": [0.07, 0.56], "range_of_the_like_atoms'_initial-state_shifts_from_this_one_eV": [-0.1, 0.02], "correction_for_the_hole's_images_already_included_eV": 0.0}}], "agreement_of_the_functionals": {"shifts_whose_sign_they_agree_on": 6, "shifts_whose_sign_they_disagree_on": 0, "their_mean_span": "0.14 eV, or 6% of the shifts' mean size"}, "clean_face's_top_atoms'_binding_energies_in_r²SCAN_eV": ["Cu bonded to 9 Cu, 0.0 Å deep: 932.48", "Cu bonded to 12 Cu, 2.0 Å deep: 932.77"], "structure": {"about": "In Å, with z along the outward normal. The atoms with lines are numbered, and the rest of the species and the slab's nearest atoms follow.", "cell_ang": [[10.07, 0.0, 0.0], [-5.035, 8.721, 0.0], [0.0, 0.0, 22.0]], "atoms": ["Co1 0.00 0.00 0.00", "C2 1.74 -0.55 -0.04", "O3 -0.90 2.72 0.44", "O4 0.06 0.08 2.88", "C5 0.04 0.05 1.74", "Cu6 1.26 -0.75 -2.08", "Co -5.12 2.86 -0.01", "C -4.59 1.12 -0.06", "O -4.20 0.15 0.44", "C -5.19 2.80 1.74", "O -5.25 2.75 2.87", "C -6.86 3.42 -0.06", "O -7.88 3.64 0.45", "C -3.82 4.12 0.02", "O -3.14 4.91 0.53", "C -0.51 1.75 -0.06", "O 2.76 -0.77 0.47", "C -1.30 -1.26 0.00", "O -1.98 -2.05 0.51", "Cu -5.05 1.40 -2.09", "Cu -6.37 3.62 -2.09", "Cu -0.05 1.47 -2.08", "Cu -1.30 -0.77 -2.07", "Cu -3.80 3.64 -2.08", "Cu 2.48 1.43 -2.22", "Cu 3.76 -0.77 -2.24", "Cu 2.51 -2.92 -2.23", "Cu -0.03 -2.92 -2.23", "Cu -0.02 -0.03 -4.16", "Cu 2.49 -0.03 -4.21", "Cu 1.24 -2.19 -4.21", "Cu 1.22 7.95 -2.23", "Cu 3.75 -5.08 -2.23", "Cu 1.20 3.64 -2.24", "Cu 2.46 5.80 -2.24", "Cu -2.55 1.44 -2.24", "Cu 1.23 2.14 -4.20"]}, "run_times": ["the ground state of a slab in VASP, in PBEsol and then RPBE and then r²SCAN (82 atoms): 3,226 s on 16 vCPUs (AMD EPYC).", "a core hole of a slab in VASP, in PBEsol and then RPBE and then r²SCAN, 6 runs (82 atoms): 1,894 to 4,162 s each on 16 vCPUs (AMD EPYC, Intel Xeon)."]}